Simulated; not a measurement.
{"formula": "TiSnO3", "space_group": "R-3", "property": "quasiparticle band gap", "method": {"name": "G₀W₀ from r²SCAN with the DFT code's correction for the incomplete basis, without phonons or spin–orbit coupling, but for the values that name the coupling", "program": "The DFT code, with the basis correction from", "known_error": "In our tests on 28 compounds of Ti, V or Cr, G₀W₀ from r²SCAN with the basis correction and the self-energy's diagonal alone missed 9 measured band gaps by 0.3 eV on average (by 6% in the median) and by 0.9 at worst, and was too wide in 7 and too narrow in 2. It lay from 0.27 eV below to 2.61 eV above the 19 measured optical gaps, which excitons can lower, and differed from them by 32% in the median. Spin–orbit coupling was included in 24 of those tests."}, "notes": ["For the gap with spin–orbit coupling, each band edge is moved as the coupling moves it in r²SCAN.", "Excitons absorb light below this gap: by some tens of meV in a covalent semiconductor, by up to several tenths of an eV in an oxide, and by 1 to 4 eV where molecular ions or separate groups, such as NO₂⁻ or VO₄³⁻, hold them.", "Coordinates of k are in the reciprocal axes of the conventional cell."], "structure": {"cell": {"a": 5.061, "c": 20.541}, "sites": [["Ti", "6c", 0, 0, 0.1701], ["Sn", "6c", 0, 0, 0.393], ["O", "18f", 0.0012, 0.3554, 0.5519]], "relaxed_in": "r²SCAN+rVV10", "starting_structure": "a calculated one from the Materials Project"}, "values": {"band_gap_eV": 2.38, "gap_type": "indirect", "valence_top_at": "Γ", "conduction_bottom_at": "near k = (0.38, 0.11, 0.17)", "least_direct_gap_eV": 2.78, "least_direct_gap_at": "Γ", "numerical_error_eV": 0.25, "quasiparticle_weight_at_valence_top": 0.78, "quasiparticle_weight_at_conduction_bottom": 0.74, "gap_between_the_same_states_in_r²SCAN_eV": 1.26, "gap_between_the_same_states_with_bare_exchange_eV": 9.6, "band_gap_with_spin_orbit_eV": 2.37, "least_direct_gap_with_spin_orbit_eV": 2.75}, "measured": ["Measured: band gap 1.82 eV (powder, diffuse reflectance)."], "ground_state": {"method": "r²SCAN+rVV10", "program": "dft", "energy_above_hull_meV_per_atom": 27, "band_gap_eV": 1.23, "band_gap_with_spin_orbit_eV": 1.22, "magnetic_order": "none"}, "notes_on_the_results": {"notes": ["G₀W₀ starts from r²SCAN without rVV10, whose gap on this structure is 1.25 eV.", "On 81 k-points, with the screening and the empty bands cut off at 100 eV, G₀W₀'s gap is an unconverged 2.52 eV between the final edge states. Extrapolating the mesh, from 32 and 81 points, changes that by −0.01 eV. The DFT code's own correction for the incomplete basis, taken from two further runs on that finer mesh, one without it and one with it and with the program's own choice of bands and screening cutoff, changes it by −0.14 eV. An edge lies between the mesh's points, where the correction is interpolated. The numerical error is about ±0.25 eV, mostly from the basis. The basis's share of that error isn't measured for this crystal, but is taken as 40% of the correction, and at least 0.25 eV.", "The compact d levels of Ti converge very slowly with the basis in GW, so where they form a band edge, the gap rests on the DFT code's correction for that basis, and may be off by a few tenths of an eV. Its accuracy isn't established for Ti, where the error may be larger.", "Spin–orbit coupling changes r²SCAN's gap by under 0.02 eV.", "As is usual, this G₀W₀ takes only the self-energy's diagonal, and linearises the quasiparticle equation. The weights Z are from the runs without the basis correction.", "The DFT code gives the quasiparticle levels and their correction for the basis, and our own scripts extrapolate them in k-points and interpolate them onto a denser mesh of k-points."]}, "run_times": {"this_property": ["G₀W₀@r²SCAN quasiparticle energies with their ground state (10 atoms, 32 k-points, 389 bands, 100 eV screening cutoff): 16 s on 4 vCPUs (AMD EPYC).", "G₀W₀@r²SCAN quasiparticle energies with their ground state (10 atoms, 81 k-points, 389 bands, 100 eV screening cutoff): 16 s on 16 vCPUs (AMD EPYC).", "r²SCAN+rVV10 single point with band energies, 2 runs (10 atoms, 81 k-points): 6 s (bands at 2 k-points) and 7 s (bands at 16 k-points) on 4 vCPUs (AMD EPYC).", "G₀W₀@r²SCAN quasiparticle energies without the basis correction, with their ground state (10 atoms, 81 k-points, 389 bands, 100 eV screening cutoff): 63 s on 4 vCPUs (Intel Xeon).", "G₀W₀@r²SCAN quasiparticle energies with the basis correction, with their ground state (10 atoms, 81 k-points, 257 bands, 100 eV screening cutoff): 74 s on 4 vCPUs (Intel Xeon).", "r²SCAN single point, 2 runs (10 atoms): 6 s (81 k-points) and 10 s (256 k-points) on 4 vCPUs (AMD EPYC).", "r²SCAN single point with band energies, 3 runs (10 atoms, 81 k-points): from 8 s (bands at 33 k-points) to 10 s (bands at 69 k-points) on 4 vCPUs (AMD EPYC), summing to 26 s.", "r²SCAN+SOC single point with band energies (10 atoms, 81 k-points, with a search for the band edges over many further k-points): 12 s on 16 vCPUs (AMD EPYC).", "r²SCAN single point with band energies (10 atoms, 81 k-points, bands at 1 k-point): 5 s on 4 vCPUs (AMD EPYC).", "Together these used 22 vCPU-minutes."]}}